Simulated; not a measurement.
{"formula": "Rb2KNiF6", "space_group": "I4/mmm", "property": "magnetic ground state among collinear orders", "method": {"name": "r²SCAN+U (U = 2.4 eV on Ni)", "program": "dft", "known_error": "On oxides and halides with a U in our tests, it told rightly whether a magnet has a net moment or is an antiferromagnet in 158 of 184, missed measured ordered moments by 0.3 μB on average, and gave an order to 10 of 11 that really have none. Its competing phases and elements may have used one too. Put on one zero, their energies agreed within 0.13 meV per atom in nine of ten, but about one magnetic run in fifty ended in another state."}, "notes": ["The moments are spins alone, and a site's is that within a sphere whose radius is about 0.4 of its atom's shortest bond.", "A label such as F2 counts that element's sites, in the structure's order.", "In our tests on five chlorides and bromides, the gap in r²SCAN with a U was up to 1.5 eV too narrow. We have tested no fluoride, whose gap may be several eV too narrow.", "With a U, an order of the d orbitals can distort a crystal far more than it really does."], "caution": "Some of these results are doubtful; see the notes after them.", "structure": {"cell": {"a": 6.234, "c": 8.538}, "sites": [["Rb", "4d", 0, 0.5, 0.25], ["K", "2a", 0, 0, 0], ["Ni", "2b", 0, 0, 0.5], ["F", "4e", 0, 0, 0.2912], ["F", "8h", 0.2823, 0.2823, 0]], "relaxed_in": "r²SCAN+U (U = 2.4 eV on Ni)", "starting_structure": "a calculated one from the Materials Project"}, "values": {"magnetic_order": "ferromagnetic", "kind_of_order_is_decided_in_this_method": false, "net_moment_μB_per_formula_unit": 1.0, "magnetisation_T": 0.07, "site_moments_μB": {"Ni": 0.89, "F2": 0.04, "F1": -0.04}, "list_of_orders": [{"order": "spins opposed in half of the Ni–Ni pairs at 6.14 Å and all at 6.23 Å", "energy_meV_per_magnetic_atom": 0.0}, {"order": "parallel spins", "energy_meV_per_magnetic_atom": 0}, {"order": "spins opposed in all of the Ni–Ni pairs at 6.14 Å and none at 6.23 Å", "energy_meV_per_magnetic_atom": 0.1}, {"order": "spins opposed in half of the Ni–Ni pairs at 6.14 Å and half at 6.23 Å", "energy_meV_per_magnetic_atom": 0.1}]}, "ground_state": {"method": "r²SCAN+U", "program": "dft", "energy_above_hull_meV_per_atom": 0}, "notes_on_the_results": {"notes": ["By their coarse meshes of k-points, the list's energies can be several meV off.", "The lowest orders that were compared lie within 1 meV per magnetic atom of each other, so in this method the crystal would order only below about 10 K, if at all, unless other pairs of spins couple more strongly.", "The crystal's relaxation began in space group Fm-3m with 10 atoms in the primitive cell, and didn't keep that symmetry.", "The magnetic order is undecided, since the lowest states are too close to rank with confidence. One of them has opposed spins and no net moment, and the values are for another.", "This is the lowest state found from five collinear starts. The list's distances and energies, per Ni, are from rougher runs with fewer k-points, on the structure relaxed from parallel spins. With the full k-points, and relaxed only where that promised a gain, the best other state lies within 0.1 meV per Ni of it. In the rougher runs, an opposed order at +0.1 meV per Ni has a gap in r²SCAN+U that is 0.19 eV wider than parallel spins'. The list leaves out the state without moments, which lies at +1024.", "The electrons with a U may settle in several states, and this is the lowest that a search found in this cell. The orbitals with a U have less symmetry than the starting structure, and the atoms were free to follow. A run that starts from free atoms' orbitals, with high parallel spins, ends instead in a metal. That lies 11 meV per atom above the lowest state that a search of the orbitals finds, with both on a starting guess that a learned potential had relaxed and DFT hadn't."]}}